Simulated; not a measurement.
{"formula": "BeO", "space_group": "Pm-3n", "property": "orbital make-up of the electronic states", "method": {"name": "r²SCAN, with Löwdin's projections of the states", "program": "our DFT code", "known_error": "In our tests on 61 crystals, our DFT code and VASP agreed within 0.05 eV on a centre and 1 point on a share nine times in ten, but another choice of orbitals often changes a share by 10 to 60% of itself, and typically moves a centre by 0.1 eV, or by 0.3 for an early metal's d and 0.7 for a metal's p."}, "notes": ["Our DFT code projects the states on free atoms' orbitals, made orthogonal by Löwdin's method, and our own script averages over energy, so counts and shares are approximate.", "A shell's centre is the mean energy of the middle 80% of its filled states, over all its element's atoms, and its marks are the means around their 10% and 90% points. Its count includes its share of the bonds, so a formally empty shell has one too.", "What a shell has below the lowest energy that is counted, as in the 2s bands of N, O and F, is left out, so its count can be short.", "Energies are from the valence-band top, and states are counted down to −12 eV. A shell may have gaps between its marks, so its centre is a mean and needn't be a level. Weight in a distant band can pull a mark far out, and the centre too.", "The shares of the highest filled and the lowest empty state are means over any states that are degenerate with them. Those within 0.3 eV can differ, since a flatter band nearby can outweigh that state.", "The remaining notes are on the crystal's structure and ground state.", "The gap in r²SCAN is typically 20 to 30% too narrow, by our tests."], "caution": "Some of these results are doubtful; see the notes after them.", "structure": {"cell": {"a": 4.642}, "sites": [["Be", "6c", 0.25, 0, 0.5], ["O", "6d", 0.25, 0.5, 0]], "relaxed_in": "r²SCAN", "starting_structure": "a calculated one from the Alexandria database"}, "values": {"filled_shells": {"O 2p": {"electrons_per_atom": 5.0, "centre_eV": -2.84, "lower_mark_eV": -5.4, "upper_mark_eV": -1.0}}, "shares_within_0.3_eV_of_the_valence_band_top_percent": {"O 2p": 94, "the rest": 6}, "shares_within_0.3_eV_of_the_conduction_band_bottom_percent": {"O 2p": 2, "the rest": 98}, "shares_of_the_highest_filled_state_percent": {"O 2p": 96, "the rest": 4}, "shares_of_the_lowest_empty_state_percent": {"the rest": 100}}, "ground_state": {"method": "r²SCAN", "program": "our DFT code", "energy_above_hull_meV_per_atom": 114, "magnetic_order": "none"}, "notes_on_the_results": {"notes": ["The rest of the states lies in shells that aren't named, such as most elements' outer s, or in no orbital, as between the atoms. At the conduction-band bottom it is so large that the named shells are a poor description.", "The remaining notes are on the crystal's structure and ground state.", "The crystal lies 114 meV per atom above another structure of this formula, a measured one (COD 9008861) in space group P6_3mc."]}, "run_times": {"this_property": ["Our DFT code, r²SCAN single point with density of states (12 atoms, 6×6×6 k-mesh, 12×12×12 k-mesh for the density of states): 8 s on 4 vCPUs (AMD EPYC)."]}}